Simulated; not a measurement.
{"formula": "C13H13BrO4S", "space_group": "P-1", "property": "band gap", "method": {"name": "HSE06, without phonons or spin–orbit coupling, but for the values that name the coupling", "program": "dft", "known_error": "In our tests on crystals of molecules or rare-gas atoms, HSE06's gap was 2 to 4.6 eV narrower than our G₀W₀'s and 3.8 narrower than one measured band gap, though 0.3 above one edge of absorption."}, "notes": ["HSE06's band edges were sought on its k-mesh, at points where the ground state's bands lie at or near their edges, and where its own levels pointed to a narrower gap. So a place that symmetry doesn't fix is usually taken from those bands, and is only rough.", "Coordinates of k are in the reciprocal axes of the conventional cell."], "values": {"band_gap_eV": 4.39, "gap_type": "indirect", "valence_top_at": "zone-boundary point k = (0.5, 0.5, 0)", "conduction_bottom_at": "zone-boundary point k = (0, 0, 0.5)", "least_direct_gap_eV": 4.48, "least_direct_gap_at": "near k = (0.27, 0.26, −0.27)", "band_gap_with_spin_orbit_eV": 4.39}, "structure": {"cell": {"a": 8.364, "b": 9.436, "c": 9.757, "alpha": 69.28, "beta": 78.01, "gamma": 65.7}, "sites": [["C", "2i", 0.0112, 0.258, 0.0127], ["C", "2i", 0.0193, 0.8741, 0.3021], ["C", "2i", 0.0324, 0.2266, 0.5703], ["C", "2i", 0.0369, 0.723, 0.565], ["C", "2i", 0.1483, 0.9263, 0.314], ["C", "2i", 0.1643, 0.7762, 0.5768], ["C", "2i", 0.2158, 0.8771, 0.4501], ["C", "2i", 0.2378, 0.0294, 0.2157], ["C", "2i", 0.3488, 0.0359, 0.2957], ["C", "2i", 0.3822, 0.3061, 0.2062], ["C", "2i", 0.4089, 0.5543, 0.1818], ["C", "2i", 0.4643, 0.3929, 0.7787], ["C", "2i", 0.471, 0.1228, 0.2592], ["H", "2i", -0.0102, 0.6446, 0.6605], ["H", "2i", 0.0011, 0.6574, 0.93], ["H", "2i", 0.0077, 0.6772, 0.1034], ["H", "2i", 0.0393, 0.0877, 0.8003], ["H", "2i", 0.08, 0.8057, 0.9409], ["H", "2i", 0.22, 0.7411, 0.6799], ["H", "2i", 0.2792, 0.5939, 0.2394], ["H", "2i", 0.3343, 0.437, 0.8344], ["H", "2i", 0.3923, 0.5993, 0.064], ["H", "2i", 0.4522, 0.4382, 0.6602], ["H", "2i", 0.4309, 0.9111, 0.8302], ["H", "2i", 0.4558, 0.9129, 0.6462], ["H", "2i", 0.512, 0.2601, 0.8135], ["O", "2i", 0.2445, 0.3805, 0.1479], ["O", "2i", 0.2315, 0.9768, 0.9734], ["O", "2i", 0.3363, 0.9449, 0.439], ["O", "2i", 0.4805, 0.3768, 0.227], ["S", "2i", 0.2327, 0.11, 0.0241], ["Br", "2i", 0.2099, 0.3003, 0.5791]], "relaxed_in": "r²SCAN+rVV10", "starting_structure": "a measured one from the Crystallography Open Database"}, "ground_state": {"method": "r²SCAN+rVV10", "program": "dft", "energy_above_hull_meV_per_atom": 239, "band_gap_eV": 3.52, "magnetic_order": "none"}, "notes_on_the_results": {"notes": ["Spin–orbit coupling doesn't change the gap in r²SCAN on this structure, and so is taken not to change HSE06's."]}, "run_times": {"this_property": ["HSE06 single point with band energies (64 atoms, 8 k-points, bands at 5 k-points): 32 s on 32 vCPUs (Intel Xeon).", "r²SCAN single point, 2 runs (64 atoms): 7 s (18 k-points) and 37 s (64 k-points) on 16 vCPUs (Intel Xeon).", "r²SCAN single point with band energies, 3 runs (64 atoms, 18 k-points): from 11 s (bands at 30 k-points) to 33 s (bands at 96 k-points) on 16 vCPUs, summing to 60 s.", "r²SCAN+SOC single point with band energies (64 atoms, 18 k-points, with a search for the band edges over many further k-points): 33 s on 16 vCPUs (Intel Xeon).", "Together these used 54 vCPU-minutes.", "Of these, the runs added for a study of the band edges with spin–orbit coupling (methods run: r²SCAN, r²SCAN+SOC) used 37 vCPU-minutes.", "A calculation may also rest on runs that weren't added for it."]}}